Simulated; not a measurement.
{"formula": "BaSnS3", "space_group": "C2/c", "property": "Mössbauer parameters", "of": {"nucleus": "119Sn"}, "method": {"name": "r²SCAN+rVV10", "program": "dft", "known_error": "In our tests its isomer shifts missed 27 measured ones by 0.12 mm/s on average, and its splittings were typically a quarter off, and too large for tin(II)."}, "notes": ["The parameters are for atoms at rest. Velocities are for the γ ray of 23.87 keV. The splitting has the sign of eQVzz, for the excited level's tabulated quadrupole moment Q of −132 mb (Stone, IAEA, INDC(NDS)-0833, 2021).", "The isomer shift is against CaSnO₃ or SnO₂, from the density at the nucleus by a straight line that is fitted to the measured shifts of 27 sites. How well it ranks similar crystals hasn't been tested.", "Spin–orbit coupling is left out, which can move the gradients at and beside Sn. In our tests it moved some heavy elements' by next to nothing, and Bi's in Bi₂Se₃ by over half.", "Where the asymmetry is near 1, the signs and Vzz's axis say little.", "The remaining notes are on the crystal's structure and ground state.", "The gap in r²SCAN+rVV10 is typically 20 to 30% too narrow, by our tests."], "caution": "The crystal's structure or ground state is in some doubt; see the notes after the results.", "values": {"sites": {"Sn": {"isomer_shift_mm_per_s": 1.13, "quadrupole_splitting_mm_per_s": 0.99, "Vzz_1e21_V_per_m2": 10.3, "asymmetry": 0.99}}}, "structure": {"cell": {"a": 6.785, "b": 11.913, "c": 6.452, "beta": 100.75}, "sites": [["Ba", "4e", 0, 0.3254, 0.25], ["Sn", "4a", 0, 0, 0], ["S", "4e", 0, 0.8316, 0.25], ["S", "8f", 0.2407, 0.4179, 0.6836]], "relaxed_in": "r²SCAN+rVV10", "starting_structure": "a calculated one from the Open Quantum Materials Database"}, "ground_state": {"method": "r²SCAN+rVV10", "program": "dft", "energy_above_hull_meV_per_atom": 60, "magnetic_order": "none"}, "notes_on_the_results": {"notes": ["At Sn the asymmetry is so near 1 that the quadrupole splitting and Vzz have no sign.", "By Löwdin's projections, Sn's valence shell holds 1.13 s and 1.98 p electrons, of which the p orbital along the axis of Vzz holds 0.64 electrons, and the two across it 0.67 each on average. These counts move charge from anions to cations, so they compare only between sites with like neighbours, and to about 0.03 electron. In our tests an imbalance of under 0.2 electron followed the gradient poorly. In a few test crystals an s electron was worth about +3.6 mm/s of shift, and a p electron −0.4.", "The remaining notes are on the crystal's structure and ground state.", "The crystal lies 60 meV per atom above another structure of this formula, one from the Materials Project in space group Pnma."]}, "run_times": {"this_property": ["r²SCAN+rVV10 single point with electric field gradients (10 atoms, 160 k-points): 7 s on 16 vCPUs (AMD EPYC).", "r²SCAN+rVV10 single point (10 atoms, 160 k-points): 9 s on 16 vCPUs (AMD EPYC).", "Together these used 4.3 vCPU-minutes."]}}